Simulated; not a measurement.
{"molecule": "MoCl6", "what": "How molybdenum hexachloride ionises, takes up an electron and breaks into ions, in the gas", "formula": "Cl6Mo", "about": "Each species is calculated as one molecule in vacuum, in its lowest form found. Molecules are chosen to fill series, and some have never been made.", "series": ["The ions of MoCl5X, in the gas", "The ions of MoX6, in the gas", "The ions of MoH₆₋ₙClₙ, in the gas", "The ions of MoMe₆₋ₙClₙ, in the gas", "The ions of MoF₆₋ₙClₙ, in the gas", "The ions of MoClₙ, in the gas", "Ions by the loss of Cl from MoCl5X, in the gas", "Ions by the loss of X from MoCl5X, in the gas", "Ions by the loss of X from MoX6, in the gas", "Ions by the loss of Cl from MoF₆₋ₙClₙ, in the gas", "Ions by the loss of Cl from MoClₙ, in the gas"], "method": {"program": "PySCF 2.15.1, with density fitting. Our own code converges most of its orbitals, by direct minimisation, moves the atoms, and does some of its sums in a faster order.", "structures": "Relaxed in ωB97X-D3(BJ) and def2-TZVP (def2-SVP on C and H past 12 atoms), with core potentials beyond Kr, and with diffuse s and p functions for an anion. Differences of its forces gave the harmonic vibrations. Hirshfeld's charges and spins rest on spherical, spin-restricted Hartree–Fock atoms in their ground configurations, with fractional fillings.", "search": "A neutral's shapes, conformers and spins were searched with the learned potential OrbMol-v2, and then with DFT. Each ion was relaxed in its likely spins, first in def2-SVP, from the neutral's structure, from forms that the potential proposed and, with up to 8 atoms, from stretched and bent ones. It's the lowest form that any start reached, even if its bonds changed. Other isomers weren't searched for, and may lie lower.", "energies": "Differences of single points on those structures, with all electrons and scalar relativity (X2C), in x2c-TZVPPall with diffuse s, p and d functions (on H, x2c-TZVPall with a diffuse s). Each electronic state is the lowest found in ωB97X-D3(BJ), and the other methods start from it. Open shells are unrestricted, and so is a singlet where that was found to lower it. The main method is ωB97M-V, whose VV10 term is added after convergence, and B2GP-PLYP is a double hybrid. Each species has the spin that is lowest in ωB97M-V, unless all three other functionals put another lower. PBE0, and r²SCAN more so, tend to spread a hole or an extra electron too widely, which makes such ions too stable. An anion counts only if it holds its electron, in ωB97M-V and at its own structure, since the energy of one that doesn't depends on the basis.", "CCSD(T)": "On BHandHLYP's determinant of the same state, in x2c-QZVPPall with diffuse s to f functions (on H, x2c-TZVPPall with diffuse s and p). The empty orbitals are cut to the natural ones with fillings over about 10⁻⁴, and MP2 adds the rest. The valence is correlated, with the outer core of groups 1 to 12 and the filled d shell of groups 13 and 14. It isn't extrapolated to a complete basis.", "shared_terms": "Every method's value includes the same spin–orbit shift, from two-component X2C with Boettger's screening, in a split-valence basis, with 30% exact and 70% non-collinear Slater exchange, whose spin part is scaled where a transition metal's spin would otherwise change. In tests that scaling itself lowered a state by up to 0.14 eV (2% of an ionisation energy), and which states had it isn't recorded. The shift can also miss much of a degenerate level's lowering, which matters most in small radicals of heavy metals. Adiabatic values and thresholds are for 0 K, with the same unscaled zero-point energies. Vertical ones have none. An affinity is positive where the anion lies below the neutral.", "neutrals_whose_search_was_refined_in_PBE0-D3(BJ)_in_dft": ["MoCl6", "MoCl5"]}, "checks_against_measurements": ["On 24 measured vertical ionisation energies of transition metals' compounds (d⁰ and d¹⁰ halides and oxides, metallocenes and two carbonyls), ωB97M-V is off by a mean of 0.22 eV (2.3%), which passes the limit of 5% that was set beforehand, as do its trends. It had no case like this one, so this counts as unchecked.", "On 23 measured adiabatic ionisation energies of transition metals' compounds (small oxides, carbonyls, Cp compounds and three monofluorides), ωB97M-V is off by a mean of 0.22 eV (2.9%), which passes the limit of 5% that was set beforehand, as do its trends. It had no case like this one, so this counts as unchecked.", "On 36 measured adiabatic electron affinities of transition metals' compounds (mostly oxides and carbonyls, with only two halides), ωB97M-V is off by a mean of 0.20 eV (9.8%), which passes the limit of 12% that was set beforehand, as do its trends. It had no case like this one, so this counts as unchecked.", "On 14 measured vertical detachment energies (two thirds of them of metal halides' closed-shell anions), ωB97M-V is off by a mean of 0.13 eV (2.7%), but that is too few to judge. It gave no value for 1 more. Its mean signed error is -2.0%, and its largest is 0.22 eV. Its differences between related molecules are 17% off, and 5 of the 5 that are clearly not zero have the right sign. The other methods' mean errors are PBE0-D3(BJ) 11.1% on 14, r²SCAN-D4 15.0% on 14, B2GP-PLYP-D3(BJ) 5.4% on 14, CCSD(T) 1.2% on 14.", "On 16 measured thresholds of dissociative ionisation (of halomethanes, three hydrides and three carbonyls), ωB97M-V is off by a mean of 0.25 eV (2.1%), which passes the limit of 3% that was set beforehand, as do its trends. It had no case like this one, so this counts as unchecked.", "Vertical affinities and the other thresholds have no check of their own."], "check_of_the_search": "120 of these molecules, of up to 25 atoms, were drawn at random and calculated again from other starts, with twice the search. Of 63 main-group ones, 59 kept their ionisation energies and adiabatic affinity within 0.05 eV (about 0.5% of an ionisation energy), and in 1 a value changed by over 0.2 eV or only one search found the ion. Of 57 with a transition metal, 54 kept their ionisation energies and adiabatic affinity within 0.05 eV (about 0.5% of an ionisation energy), and in none a value changed by over 0.2 eV or only one search found the ion.", "check_in_a_second_code": "Psi4 1.11 repeated ωB97M-V's single points for 56 small molecules drawn at random, from its own first guess and with no search for the electronic state. Of 99 adiabatic ionisation energies and affinities, 88 agree within 0.02 eV (about 0.2% of an ionisation energy, or 1% of an affinity), and 9 differ by over 0.1 eV. In 8 of those Psi4's total energies are the higher, as they would be if it stopped in a higher state. The median difference is 0.3 meV. ", "doubts": ["Some of these results are doubtful; see the notes after them."], "ionisation": {"vertical_ionisation_energy": {"eV": {"ωB97M-V": 11.15, "PBE0-D3(BJ)": 10.74, "r²SCAN-D4": 10.49, "B2GP-PLYP-D3(BJ)": 11.04, "CCSD(T)": 10.95}, "agreement": "They agree on its sign, and span 0.66 eV (6% of ωB97M-V's).", "of_which_eV": {"spin–orbit": -0.02}}, "adiabatic_ionisation_energy": {"the_ion_is": "rearranged", "eV": {"ωB97M-V": 8.73, "PBE0-D3(BJ)": 9.1, "r²SCAN-D4": 9.54, "B2GP-PLYP-D3(BJ)": 9.51, "CCSD(T)": 9.21}, "agreement": "They agree on its sign, and span 0.81 eV (9% of ωB97M-V's).", "of_which_eV": {"zero-point": 0.01, "spin–orbit": -0.01}}, "the_ion's_relaxation_from_the_neutral's_structure_in_ωB97M-V_eV": -2.44, "the_orbital_that_is_emptied_in_ωB97M-V": {"percent_on": {"Cl 3p": 100}, "rms_radius_Å": 2.2, "without_that_electron_it_is_a": "doublet"}, "notes": ["MoCl6⁺ has 1 stretched or broken Mo–Cl bond (3.74 Å) and 1 new Cl–Cl contact at a bonding distance (1.98 Å).", "A spectrum is unlikely to show the adiabatic value, since that form is so unlike the neutral, and a barrier may lie between them.", "In the search's def2-SVP, the lowest form with the neutral's bonds is a doublet 0.8 eV higher, which may not be a minimum."]}, "attachment": {"vertical_electron_affinity": {"eV": {"ωB97M-V": 4.88, "PBE0-D3(BJ)": 4.48, "r²SCAN-D4": 4.1, "B2GP-PLYP-D3(BJ)": 4.15, "CCSD(T)": 4.5}, "agreement": "They agree on its sign, and span 0.78 eV (16% of ωB97M-V's).", "of_which_eV": {"spin–orbit": 0.04}}, "adiabatic_electron_affinity": {"eV": {"ωB97M-V": 5.13, "PBE0-D3(BJ)": 4.72, "r²SCAN-D4": 4.42, "B2GP-PLYP-D3(BJ)": 4.42, "CCSD(T)": 4.77}, "agreement": "They agree on its sign, and span 0.71 eV (14% of ωB97M-V's).", "of_which_eV": {"zero-point": 0.02, "spin–orbit": 0.04}}, "anion's_vertical_detachment_energy": {"eV": {"ωB97M-V": 5.21, "PBE0-D3(BJ)": 4.77, "r²SCAN-D4": 4.36, "B2GP-PLYP-D3(BJ)": 4.37, "CCSD(T)": 4.75}, "agreement": "They agree on its sign, and span 0.85 eV (16% of ωB97M-V's).", "of_which_eV": {"spin–orbit": 0.04}}, "the_ion's_relaxation_from_the_neutral's_structure_in_ωB97M-V_eV": -0.23, "the_extra_electron's_orbital_in_the_relaxed_anion_in_ωB97M-V": {"percent_on": {"Mo 4d": 59, "Cl 3p": 38}, "rms_radius_Å": 1.8, "without_that_electron_it_is_a": "singlet"}}, "breaking": {"a_threshold_is": "The least energy that an electron has to bring, for two parts at rest in their lowest forms. An ion can appear later than that, since no barrier or rate of breaking is calculated, and attachment happens only at the molecule's resonances, which aren't calculated either. A negative threshold means that the step gives out energy. To break a bond into neutrals or an ion pair, an electron usually has to excite the molecule first, which can take several eV more than the energy given. Only the breaks that are listed were calculated, and another, such as one within a ligand or the loss of H2 or HX, may need less.", "breaks": [{"parts": [{"species": "MoCl5", "name": "molybdenum pentachloride", "spins": {"MoCl5": "doublet", "MoCl5⁺": "singlet", "MoCl5⁻": "triplet"}, "in_ωB97M-V_eV": {"adiabatic ionisation energy": 9.47, "adiabatic electron affinity": 4.39}}, {"species": "Cl", "name": "chlorine atom", "spins": {"Cl": "doublet", "Cl⁺": "triplet", "Cl⁻": "singlet"}, "in_ωB97M-V_eV": {"adiabatic ionisation energy": 12.99, "adiabatic electron affinity": 3.59}}], "thresholds": [{"bond dissociation energy at 0 K": "MoCl6 → MoCl5 + Cl", "eV": {"ωB97M-V": 0.92, "PBE0-D3(BJ)": 1.31, "r²SCAN-D4": 1.71, "B2GP-PLYP-D3(BJ)": 1.61, "CCSD(T)": 1.27}, "agreement": "They agree on its sign, and span 0.79 eV (86% of ωB97M-V's).", "of_which_eV": {"zero-point": -0.03, "spin–orbit": -0.06}}, {"dissociative ionisation": "e⁻ + MoCl6 → MoCl5⁺ + Cl + 2 e⁻", "eV": {"ωB97M-V": 10.39, "PBE0-D3(BJ)": 10.48, "r²SCAN-D4": 10.59, "B2GP-PLYP-D3(BJ)": 10.48, "CCSD(T)": 10.44}, "agreement": "They agree on its sign, and span 0.20 eV (2% of ωB97M-V's).", "of_which_eV": {"zero-point": -0.02, "spin–orbit": -0.04}, "dissociation_energy_of_MoCl6⁺_into_these_in_ωB97M-V_eV": 1.66}, {"dissociative ionisation": "e⁻ + MoCl6 → MoCl5 + Cl⁺ + 2 e⁻", "eV": {"ωB97M-V": 13.91, "PBE0-D3(BJ)": 14.28, "r²SCAN-D4": 14.73, "B2GP-PLYP-D3(BJ)": 14.49, "CCSD(T)": 14.17}, "agreement": "They agree on its sign, and span 0.82 eV (6% of ωB97M-V's).", "of_which_eV": {"zero-point": -0.03, "spin–orbit": -0.03}, "dissociation_energy_of_MoCl6⁺_into_these_in_ωB97M-V_eV": 5.18}, {"dissociative attachment": "e⁻ + MoCl6 → MoCl5⁻ + Cl", "eV": {"ωB97M-V": -3.47, "PBE0-D3(BJ)": -2.79, "r²SCAN-D4": -2.18, "B2GP-PLYP-D3(BJ)": -2.38, "CCSD(T)": -2.92}, "agreement": "They agree on its sign, and span 1.29 eV (37% of ωB97M-V's).", "of_which_eV": {"zero-point": -0.05, "spin–orbit": -0.04}, "dissociation_energy_of_MoCl6⁻_into_these_in_ωB97M-V_eV": 1.66}, {"dissociative attachment": "e⁻ + MoCl6 → MoCl5 + Cl⁻", "eV": {"ωB97M-V": -2.66, "PBE0-D3(BJ)": -2.21, "r²SCAN-D4": -1.87, "B2GP-PLYP-D3(BJ)": -1.9, "CCSD(T)": -2.25}, "agreement": "They agree on its sign, and span 0.79 eV (30% of ωB97M-V's).", "of_which_eV": {"zero-point": -0.03, "spin–orbit": -0.02}, "dissociation_energy_of_MoCl6⁻_into_these_in_ωB97M-V_eV": 2.47}, {"ion pair": "e⁻ + MoCl6 → MoCl5⁺ + Cl⁻ + e⁻", "eV": {"ωB97M-V": 6.8, "PBE0-D3(BJ)": 6.96, "r²SCAN-D4": 7.02, "B2GP-PLYP-D3(BJ)": 6.98, "CCSD(T)": 6.91}, "agreement": "They agree on its sign, and span 0.22 eV (3% of ωB97M-V's).", "of_which_eV": {"zero-point": -0.02, "spin–orbit": 0.0}}]}], "notes": ["In ωB97M-V the lowest dissociative ionisation here is e⁻ + MoCl6 → MoCl5⁺ + Cl + 2 e⁻, at 10.39 eV. It's the lowest in the other methods too.", "In ωB97M-V the lowest dissociative attachment here is e⁻ + MoCl6 → MoCl5⁻ + Cl, at -3.47 eV. It's the lowest in the other methods too."]}, "structures": [{"species": "MoCl6", "spin": "singlet", "in_ωB97X-D3(BJ)": {"parts": [{"part": "Mo", "count": 1, "Hirshfeld_charge_e": 0.73}, {"part": "Cl", "count": 6, "distances_Å": {"Mo–Cl": 2.264}, "Hirshfeld_charge_e": -0.12}], "angles_degrees": {"Cl–Mo–Cl": [90, 180]}, "zero_point_energy_eV": 0.22, "harmonic_wavenumbers_cm⁻¹": "46 47 50 164 165 166 207 208 208 320 320 404 404 405 426", "atoms_Å": "Mo 0.000 0.000 0.000; Cl -0.509 -1.749 1.344; Cl -1.079 1.403 1.412; Cl 1.078 -1.402 -1.413; Cl 0.509 1.749 -1.345; Cl 1.925 0.325 1.145; Cl -1.925 -0.324 -1.146"}}, {"species": "MoCl6⁺", "spin": "doublet", "⟨S²⟩_in_ωB97M-V": 0.76, "starts_relaxed": {"by the learned potential": 16, "by DFT": 7}, "in_ωB97X-D3(BJ)": {"parts": [{"part": "Mo", "count": 1, "Hirshfeld_charge_e": 0.69, "Hirshfeld_spin": 0.76}, {"part": "Cl", "count": 1, "distances_Å": {"Mo–Cl": 3.74}, "Hirshfeld_charge_e": 0.12, "Hirshfeld_spin": 0.0}, {"part": "Cl", "count": 1, "distances_Å": {"Mo–Cl": 2.171}, "Hirshfeld_charge_e": 0.02, "Hirshfeld_spin": 0.09}, {"part": "Cl", "count": 1, "distances_Å": {"Mo–Cl": 2.719}, "Hirshfeld_charge_e": 0.14, "Hirshfeld_spin": 0.0}, {"part": "Cl", "count": 1, "distances_Å": {"Mo–Cl": 2.184}, "Hirshfeld_charge_e": 0.0, "Hirshfeld_spin": 0.09}, {"part": "Cl", "count": 2, "distances_Å": {"Mo–Cl": 2.168}, "Hirshfeld_charge_e": 0.02, "Hirshfeld_spin": 0.03}], "angles_degrees": {"Cl–Mo–Cl": [31, 70, 78, 83, 98, 99, 109, 115, 124, 153, 176]}, "zero_point_energy_eV": 0.229, "harmonic_wavenumbers_cm⁻¹": "46 58 61 97 131 133 147 162 170 189 446 478 492 498 586", "atoms_Å": "Mo 0.000 0.000 0.000; Cl 0.623 -3.687 0.086; Cl -0.791 1.845 0.828; Cl 1.055 -2.218 -1.165; Cl 0.895 0.821 -1.815; Cl 1.417 -0.487 1.568; Cl -1.869 -1.060 -0.298"}}, {"species": "MoCl6⁻", "spin": "doublet", "⟨S²⟩_in_ωB97M-V": 0.76, "starts_relaxed": {"by the learned potential": 16, "by DFT": 5}, "in_ωB97X-D3(BJ)": {"parts": [{"part": "Mo", "count": 1, "Hirshfeld_charge_e": 0.61, "Hirshfeld_spin": 0.8}, {"part": "Cl", "count": 4, "distances_Å": {"Mo–Cl": 2.31}, "Hirshfeld_charge_e": -0.26, "Hirshfeld_spin": 0.02}, {"part": "Cl", "count": 2, "distances_Å": {"Mo–Cl": 2.325}, "Hirshfeld_charge_e": -0.29, "Hirshfeld_spin": 0.05}], "angles_degrees": {"Cl–Mo–Cl": [89, 90, 91, 180]}, "zero_point_energy_eV": 0.197, "harmonic_wavenumbers_cm⁻¹": "63 87 93 140 157 160 174 175 175 187 297 359 363 363 386", "atoms_Å": "Mo 0.000 0.000 0.000; Cl -0.528 -1.790 1.363; Cl -1.125 1.405 1.449; Cl 1.133 -1.410 -1.438; Cl 0.527 1.784 -1.370; Cl 1.961 0.343 1.200; Cl -1.961 -0.341 -1.200"}}], "notes_on_the_results": {"doubts": ["ωB97M-V is 0.55 eV from CCSD(T) for e⁻ + MoCl6 → MoCl5⁻ + Cl (and over 0.35 eV for the adiabatic electron affinity, the vertical electron affinity, the anion's vertical detachment energy, the adiabatic ionisation energy and 1 more threshold), so the main value is unsure.", "CCSD(T) is unsure, since its triples move it by 1.30 eV for e⁻ + MoCl6 → MoCl5⁻ + Cl (and over 0.6 eV for the adiabatic electron affinity, the vertical electron affinity, the adiabatic ionisation energy, the anion's vertical detachment energy and 3 more thresholds).", "In the reference determinant of B2GP-PLYP-D3(BJ), MoCl6⁺ at the neutral's structure is a mixture of spins (⟨S²⟩ is 0.95, against 0.75 for a pure doublet), which makes B2GP-PLYP-D3(BJ) less sure."]}, "run_times": ["ωB97X-D3(BJ) relaxations of a neutral species, with its vibrations, and its single points in four functionals and with spin–orbit coupling, and its ions at that structure, its Hartree–Fock orbitals and its dipole in small fields, in PySCF, 2 runs (6 to 7 atoms): 1,375 to 1,753 s each on 8 vCPUs (AMD EPYC, Intel Xeon).", "CCSD(T) in a quadruple-zeta basis, in PySCF, 12 runs (6 to 7 atoms): 596 to 18,265 s each on 32 vCPUs (AMD EPYC, Intel Xeon).", "search over the ions' shapes, conformers and spins, with the learned potential OrbMol-v2, 2 runs (6 to 7 atoms): 28 to 33 s each on 4 vCPUs (AMD EPYC, Intel Xeon).", "ωB97X-D3(BJ) relaxations of a cation, with its vibrations, and its single points in four functionals and with spin–orbit coupling, in PySCF, 2 runs (6 to 7 atoms): 2,160 to 2,481 s each on 8 vCPUs (AMD EPYC).", "ωB97X-D3(BJ) relaxations of an anion, with its vibrations, and its single points in four functionals and with spin–orbit coupling, in PySCF, 2 runs (6 to 7 atoms): 1,969 to 3,428 s each on 8 vCPUs (AMD EPYC, Intel Xeon).", "ωB97X-D3(BJ) relaxations of a neutral species, with its vibrations, and its single points in four functionals and with spin–orbit coupling, and its ions at that structure, its Hartree–Fock orbitals and its dipole in small fields, in PySCF (1 atoms): 20 s on 4 vCPUs (AMD EPYC).", "CCSD(T) in a quadruple-zeta basis, in PySCF, 3 runs (1 atoms): 6 to 10 s each on 4 vCPUs (AMD EPYC).", "ωB97X-D3(BJ) relaxations of a cation, with its vibrations, and its single points in four functionals and with spin–orbit coupling, in PySCF (1 atoms): 14 s on 4 vCPUs (AMD EPYC).", "ωB97X-D3(BJ) relaxations of an anion, with its vibrations, and its single points in four functionals and with spin–orbit coupling, in PySCF (1 atoms): 13 s on 4 vCPUs (AMD EPYC)."]}